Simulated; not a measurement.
{"formula": "Zr3Ir2AuAl3", "space_group": "P-62m", "property": "Bader charges", "method": {"name": "r²SCAN, with Bader's analysis of the density", "program": "our DFT code", "known_error": "In our tests on over 100 crystals, our DFT code's and VASP's mean charges of an element differed by 0.01 e in the median, and by about 0.3 e at most, in perchlorates, where our DFT code's match a calculation with all the electrons."}, "notes": ["A Bader charge is not an oxidation state: in a salt it's usually smaller, and in an alloy it also counts how the atoms share the space.", "Our own script averages the atoms' charges, and gives any maximum of the density on a bond between two like atoms of a non-metal or metalloid to those atoms.", "Electrons between the atoms, as in an electride, count as an atom's unless the density has a maximum there.", "The values leave out spin–orbit coupling."], "structure": {"cell": {"a": 7.242, "c": 3.513}, "sites": [["Zr", "3f", 0.4041, 0, 0], ["Ir", "2d", "1/3", "2/3", 0.5], ["Au", "1a", 0, 0, 0], ["Al", "3g", 0.7304, 0, 0.5]], "relaxed_in": "r²SCAN", "starting_structure": "a calculated one from the Open Quantum Materials Database"}, "values": {"mean_charges_e": {"Zr": 1.68, "Ir": -3.15, "Au": -3.12, "Al": 1.46}, "mean_basin_volumes_Å3": {"Zr": 13.7, "Ir": 30.1, "Au": 31.2, "Al": 9.1}}, "ground_state": {"method": "r²SCAN", "program": "our DFT code", "energy_above_hull_meV_per_atom": 54, "magnetic_order": "none"}, "run_times": {"this_property": ["Our DFT code, r²SCAN single point with Bader charges (9 atoms, 686 k-points): 31 s on 4 vCPUs (AMD EPYC)."]}}